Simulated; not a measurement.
{"formula": "Mn2TiSn", "space_group": "P4/mmm", "property": "relaxed structure and formation energy", "method": {"name": "r²SCAN", "program": "dft", "known_error": "On magnetic metals in our tests, it missed measured formation enthalpies by 0.08 eV per atom and volumes by 2% on average. Its competing phases and elements may have used any of our builds. Put on one zero, their energies agreed within 0.13 meV per atom in nine of ten, but about one magnetic run in fifty ended in another state."}, "notes": ["A learned potential took the relaxation's first steps, and DFT finished it. No distortion of lower symmetry was looked for, except any that an order of spins or orbitals brings, so the crystal may be unstable against one.", "The values with spin–orbit coupling rest on a further run, with no atom moved and the spins started along c. All the others leave it out.", "The hull is built from a list of measured and predicted phases of these elements, in the same method. Most of those were relaxed by a learned potential and then loosely by DFT, which in a few left the potential's cell as it was.", "In our tests the cohesive energies of 22 transition metals missed by 0.4 eV per atom on average, and a compound carries its elements' errors in proportion.", "The states at the Fermi level are averaged over about 0.1 eV.", "r²SCAN puts grey tin, the reference for Sn, about 0.1 eV per atom too far below white tin, the metal (against the real difference in Mehl et al., arXiv:2010.07168). So a metal's formation energy can be about 0.1 eV too high for each Sn atom, as our fit to measured intermetallics also finds, with a wide scatter. That changes its energy above the hull only where elemental Sn is a competing phase.", "r²SCAN can give a metal moments that are too large, or that the real one lacks, and can choose the wrong order.", "r²SCAN's large moments on Mn made several metals' volumes over 5% too large in our tests."], "values": {"formation_energy_eV_per_atom": -0.19, "energy_above_hull_meV_per_atom": 37, "cohesive_energy_eV_per_atom": 3.79, "band_gap_eV": 0.0, "states_at_fermi_level_per_eV_per_atom": 0.66, "unenhanced_sommerfeld_coefficient_mJ_per_K2_per_mol_of_atoms": 1.56, "density_g_per_cm3": 6.93, "volume_Å3_per_atom": 16.55, "magnetic_order": "ferrimagnetic", "kind_of_order_is_decided_in_this_method": true, "net_moment_μB_per_formula_unit": 5.05, "formation_energy_with_spin_orbit_eV_per_atom": -0.19, "band_gap_with_spin_orbit_eV": 0.0, "states_at_fermi_level_with_spin_orbit_per_eV_per_atom": 0.67, "dimensions_of_bonding": 3, "is_polar": false, "nearest_neighbours_Å": {"Mn–Sn": 2.8, "Mn–Ti": 2.8}, "neighbours": {"Mn": "4 Ti at 2.80 Å, 4 Sn at 2.80 Å and 4 Mn at 3.03 Å [cuboctahedron]", "Ti": "8 Mn at 2.80 Å and 4 Sn at 3.03 Å [cuboctahedron]", "Sn": "8 Mn at 2.80 Å and 4 Ti at 3.03 Å [cuboctahedron]"}, "shortest_distances_of_other_pairs_Å": {"Ti–Ti": 3.61, "Sn–Sn": 3.61}, "lowest_mixture_of_other_formulas": [{"formula": "Ti6Sn5", "space_group": "P6_3/mmc", "share_of_atoms": 0.458, "formation_energy_eV_per_atom": -0.397, "structure_is_from": "the Materials Project"}, {"formula": "Mn", "share_of_atoms": 0.375}, {"formula": "Mn3Sn", "space_group": "Pm-3m", "share_of_atoms": 0.167, "formation_energy_eV_per_atom": -0.056, "structure_is_by_analogy": true}], "energy_above_that_mixture_meV_per_atom": 1}, "structure": {"cell": {"a": 4.283, "c": 3.609}, "sites": [["Mn", "2e", 0, 0.5, 0.5], ["Ti", "1a", 0, 0, 0], ["Sn", "1c", 0.5, 0.5, 0]], "relaxed_in": "r²SCAN", "before_relaxation": {"source": "a calculated one from the Alexandria database", "space_group": "P4/mmm", "cell": {"a": 4.183, "c": 3.38}, "sites": [["Mn", "2e", 0, 0.5, 0.5], ["Ti", "1a", 0, 0, 0], ["Sn", "1c", 0.5, 0.5, 0]]}}, "notes_on_the_results": {"notes": ["The formation energy is relative to antiferromagnetic δ-Mn (lower in r²SCAN than its usual form), ω-Ti (lower in r²SCAN than its usual form) and grey Sn.", "The crystal lies 37 meV per atom above another structure of this formula, one built by analogy with a form of Fe₂TiSn, in space group Fm-3m. That structure has a formation energy of −0.228 eV per atom and 16.2 Å³ per atom, and is listed with 4 atoms in its primitive cell. On its own mesh of k-points, that structure's gap is zero in r²SCAN.", "The Mn₃Sn in the mixture lies 17 meV per atom below a measured form, which is in space group P6_3/mmc (COD 1522909)."]}, "run_times": {"relaxation_and_ground_state": ["The learned potential PET-OMat, first guess at the structure, which DFT may not use (4 atoms): 11 s on 4 vCPUs (AMD EPYC).", "r²SCAN single point (4 atoms, 144 k-points, spin-polarised): 11 s on 4 vCPUs (Intel Xeon).", "r²SCAN relaxation, 2 runs (4 atoms, spin-polarised): 31 s (686 k-points, 8 steps) and 37 s (504 k-points, 6 steps) on 4 vCPUs (Intel Xeon).", "r²SCAN relaxation, 3 runs (4 atoms, spin-polarised): from 5 s (588 k-points, 4 steps) to 21 s (3,146 k-points, 6 steps) on 16 vCPUs (Intel Xeon), summing to 44 s.", "r²SCAN single point, 8 runs (spin-polarised, light settings): from 8 s (4 atoms, 686 k-points) to 34 s (8 atoms, 350 k-points) on 4 vCPUs (Intel Xeon), summing to 2.1 min.", "r²SCAN single point (8 atoms, 7×7×7 k-mesh, spin-polarised, light settings): 15 s on 16 vCPUs (Intel Xeon).", "r²SCAN single point with band energies (4 atoms, 3,146 k-points, bands at 298 k-points, spin-polarised): 8 s on 16 vCPUs (Intel Xeon).", "r²SCAN single point with density of states (4 atoms, 2,000 k-points, spin-polarised): 31 s on 4 vCPUs (Intel Xeon).", "r²SCAN+SOC single point with density of states (4 atoms, 2,000 k-points): 28 s on 16 vCPUs (Intel Xeon).", "Together these used 42 vCPU-minutes."]}}